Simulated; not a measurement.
{"formula": "Cr2AlC", "space_group": "R-3m", "property": "orbital make-up of the electronic states", "method": {"name": "r²SCAN, with Löwdin's projections of the states", "program": "our DFT code", "known_error": "In our tests on 61 crystals, our DFT code and VASP agreed within 0.05 eV on a centre and 1 point on a share nine times in ten, but another choice of orbitals often changes a share by 10 to 60% of itself, and typically moves a centre by 0.1 eV, or by 0.3 for an early metal's d and 0.7 for a metal's p."}, "notes": ["Our DFT code projects the states on free atoms' orbitals, made orthogonal by Löwdin's method, and our own script averages over energy, so counts and shares are approximate.", "A shell's centre is the mean energy of the middle 80% of its filled states, over all its element's atoms, and its marks are the means around their 10% and 90% points. Its count includes its share of the bonds, so a formally empty shell has one too.", "Energies are from the Fermi level, and states are counted down to −17 eV. A shell may have gaps between its marks, so its centre is a mean and needn't be a level. Weight in a distant band can pull a mark far out, and the centre too.", "Densities of states are of both spins, and are converged to about 5%, except beside narrow peaks and in dips. Those at the Fermi level are averaged over about 0.1 eV, so beside a steep edge they take in its tail.", "The rest of the states lies in shells that aren't named, such as most elements' outer s, or in no orbital, as between the atoms. Most metals' empty p shells aren't projected on, so their neighbours' counts and shares take in part of that weight.", "The remaining notes are on the crystal's structure and ground state.", "r²SCAN puts the magnetic metals Cr, Fe and Co too low in energy beside many of their compounds, so one that has been made can seem unstable, most of all where that element is among its competing phases.", "r²SCAN can give a metal moments that are too large, or that the real one lacks, and can choose the wrong order."], "caution": "The crystal's structure or ground state is in some doubt; see the notes after the results.", "structure": {"cell": {"a": 2.922, "c": 19.261}, "sites": [["Cr", "6c", 0, 0, 0.2218], ["Al", "3a", 0, 0, 0], ["C", "3b", 0, 0, 0.5]], "relaxed_in": "r²SCAN", "starting_structure": "a calculated one from the Alexandria database"}, "values": {"filled_shells": {"Cr 3d": {"electrons_per_atom": 5.0, "centre_eV": -2.65, "lower_mark_eV": -6.2, "upper_mark_eV": -0.6}, "Al 3p": {"electrons_per_atom": 2.2, "centre_eV": -3.54, "lower_mark_eV": -7.5, "upper_mark_eV": -1.1}, "C 2p": {"electrons_per_atom": 3.3, "centre_eV": -4.78, "lower_mark_eV": -6.5, "upper_mark_eV": -2.5}}, "states_at_the_fermi_level_per_eV_per_atom": 0.33, "mean_states_per_eV_per_atom_in_ranges_from_the_fermi_level": {"−1.5 to 0 eV": 0.65, "−0.3 to 0 eV": 0.49, "0 to 0.3 eV": 0.48, "0 to 1.5 eV": 0.63}, "shares_at_the_fermi_level_percent": {"Cr 3d": 81, "Al 3p": 7, "C 2p": 7, "the rest": 5}, "states_at_the_fermi_level_per_eV_per_atom_of_its_element": {"Cr 3d": 0.54, "Al 3p": 0.099, "C 2p": 0.087}}, "ground_state": {"method": "r²SCAN", "program": "our DFT code", "energy_above_hull_meV_per_atom": 55, "magnetic_order": "antiferromagnetic"}, "notes_on_the_results": {"notes": ["Within 1.5 eV of the Fermi level the density of states, per eV and atom and averaged over about 0.1 eV, is highest (1.30) at +0.65 eV. It stays above half of that from +0.43 to +1.03 eV. Within 1.5 eV of the Fermi level it is lowest (0.18) at +1.25 eV.", "The remaining notes are on the crystal's structure and ground state.", "The crystal lies 55 meV per atom above another structure of this formula, one from the Materials Project in space group P6_3/mmc."]}, "run_times": {"this_property": ["Our DFT code, r²SCAN single point with density of states (8 atoms, 14×14×14 k-mesh, 26×26×26 k-mesh for the density of states, spin-polarised): 43 s on 16 vCPUs (AMD EPYC)."]}}